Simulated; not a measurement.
{"formula": "C6H24F2N12O10P2", "space_group": "P1", "property": "relaxed structure and formation energy", "method": {"name": "r²SCAN+rVV10", "program": "dft", "known_error": "On molecular and organic crystals with hydrogen in our tests, none with a Hubbard U, it put 14 formation energies 0.1 eV per atom below their measured enthalpies, and made volumes 5% too small, on average. Its competing phases and elements may have used any of our builds. Put on one zero, their energies agreed within 0.13 meV per atom in nine of ten, but about one magnetic run in fifty ended in another state."}, "notes": ["The hull is built from a list of measured and predicted phases of these elements, in the same method. Most of those were relaxed by a learned potential and then loosely by DFT, which in a few left the potential's cell as it was.", "The formation energy leaves out zero-point energy, which matters with so much hydrogen, and in our tests those of compounds rich in N–H bonds lay 0.06 to 0.19 eV per atom below their measured enthalpies.", "The cohesive energy is relative to free atoms, and not to free molecules.", "The groups are judged by their atoms' distances, and leave out bonds to metals.", "A label such as C1 counts that element's sites, in the structure's order.", "The formation energy is relative to graphite, H₂ molecules, black P (measured enthalpies usually start from red P or else from white P, which lies higher), O₂ molecules, N₂ molecules and F₂ molecules.", "Our list of phases has no other structure of this formula, so none was compared.", "In a crystal of molecules, the gap in r²SCAN+rVV10 was typically 35 to 45% narrower than by G₀W₀ in our tests."], "values": {"formation_energy_eV_per_atom": -0.862, "energy_above_hull_meV_per_atom": 30, "cohesive_energy_eV_per_atom": 4.38, "band_gap_eV": 5.23, "gap_is_direct": false, "least_direct_gap_eV": 5.26, "density_g_per_cm3": 1.77, "volume_Å3_per_atom": 8.79, "magnetic_order": "none", "covalent_groups_of_non_metals_per_formula_unit": {"C2H7N4O": 3, "HPO3F": 1, "H2O": 1, "PO3F": 1}, "dimensions_of_bonding": 0, "is_polar": true, "nearest_neighbours_Å": {"H–O": 0.98, "H–N": 1.01, "C–O": 1.24, "C–N": 1.32, "P–O": 1.49, "P–F": 1.58}, "neighbours": {"C1, C5 and C6": "3 N at 1.32 to 1.36 Å", "C2, C3 and C4": "1 O at 1.24 Å and 2 N at 1.33 to 1.40 Å", "H1, H10, H13, H14, H17 and H19": "1 N at 1.01 to 1.02 Å, facing 1 O at 2.01 to 2.18 Å (N–H···O 122 to 171°)", "H2, H3, H4, H5, H6, H7, H8, H9, H12, H16, H18, H22 and H24": "1 N at 1.01 to 1.03 Å, facing 1 O at 1.78 to 1.99 Å (N–H···O 128 to 177°)", "H11": "1 O at 1.04 Å, facing 1 O at 1.47 Å (O–H···O 176°)", "H15": "1 N at 1.01 Å, facing 1 F at 2.45 Å (N–H···F 159°)", "H20": "1 O at 0.98 Å, facing 1 O at 1.74 Å (O–H···O 165°)", "H21": "1 O at 0.98 Å, facing 1 O at 1.80 Å (O–H···O 171°)", "H23": "1 N at 1.04 Å, facing 1 O at 1.72 Å (N–H···O 163°)", "P1 and P2": "3 O at 1.49 to 1.57 Å and 1 F at 1.58 to 1.61 Å", "O1, O2 and O3": "1 C at 1.24 Å", "O4": "1 H at 1.04 Å and 1 P at 1.57 Å", "O5": "1 H at 1.47 Å (bonded to another atom) and 1 P at 1.53 Å", "O6, O7, O8 and O9": "1 P at 1.49 to 1.52 Å", "O10": "2 H at 0.98 Å (107° apart)", "N1, N7 and N11": "1 H at 1.03 to 1.04 Å and 2 C at 1.36 to 1.40 Å (C–N–C 124 to 125°)", "N2, N3, N4, N5, N6, N8, N9, N10 and N12": "2 H at 1.01 to 1.02 Å (116 to 125° apart) and 1 C at 1.32 to 1.33 Å", "F1 and F2": "1 P at 1.58 to 1.61 Å"}, "lowest_mixture_of_other_formulas": [{"formula": "(NH4)2HPO4", "space_group": "P2_1/c", "share_of_atoms": 0.286, "formation_energy_eV_per_atom": -1.097, "structure_is_from": "the Materials Project"}, {"formula": "(NH4)2PO3F", "space_group": "P2_1/c", "share_of_atoms": 0.268, "formation_energy_eV_per_atom": -1.196}, {"formula": "C3H3O3N3", "space_group": "C2/c", "share_of_atoms": 0.214, "formation_energy_eV_per_atom": -0.711, "structure_is_from": "the Materials Project"}, {"formula": "NH4F", "space_group": "P-43m", "share_of_atoms": 0.107, "formation_energy_eV_per_atom": -0.962, "structure_is_from": "our own calculations"}, {"formula": "N2", "space_group": "P4_2/mnm", "share_of_atoms": 0.071, "formation_energy_eV_per_atom": -0.047, "structure_is_from": "the Materials Project"}, {"formula": "C", "share_of_atoms": 0.054}], "energy_above_that_mixture_meV_per_atom": 30}, "measured": ["Measured at 297 K: a = 6.752 Å, b = 8.293 Å, c = 9.730 Å, α = 100.63°, β = 90.88° and γ = 99.17° (Acta Crystallographica E, 2012; COD 2233340). The relaxed volume is 6.8% smaller. In the measured cell, the relaxed fractional coordinates put the farthest atom 0.35 Å from its measured place. One P atom's nearest F in the measured crystal lies at 1.57 Å, and in the relaxed one those two lie 1.61 Å apart. Either the calculation or the measurement may be at fault, since published coordinates are often much less sure than the cell.", "Measured: volume 9.43 Å³/atom (297 K, diffraction)."], "structure": {"cell": {"a": 6.689, "b": 8.329, "c": 9.143, "alpha": 101.96, "beta": 90.96, "gamma": 98.62}, "sites": [["C", "1a", 0, 0, 0], ["C", "1a", 0.0437, 0.8965, 0.3339], ["C", "1a", 0.1634, 0.1414, 0.6828], ["C", "1a", 0.2437, 0.8083, 0.9841], ["C", "1a", 0.4111, 0.9518, 0.6623], ["C", "1a", 0.7911, 0.0814, 0.3437], ["H", "1a", 0.0042, 0.3284, 0.6963], ["H", "1a", 0.0748, 0.2044, 0.3556], ["H", "1a", 0.097, 0.2446, 0.0266], ["H", "1a", 0.1264, 0.8325, 0.652], ["H", "1a", 0.1357, 0.5609, 0.9793], ["H", "1a", 0.2063, 0.7115, 0.3211], ["H", "1a", 0.2672, 0.391, 0.6936], ["H", "1a", 0.2866, 0.1123, 0.0267], ["H", "1a", 0.3226, 0.7073, 0.646], ["H", "1a", 0.3978, 0.6194, 0.9649], ["H", "1a", 0.4358, 0.4556, 0.4916], ["H", "1a", 0.4816, 0.2031, 0.6946], ["H", "1a", 0.4866, -0.0115, 0.3258], ["H", "1a", 0.5449, 0.2003, 0.3527], ["H", "1a", 0.6451, 0.824, 0.6413], ["H", "1a", 0.7203, 0.0354, 0.6718], ["H", "1a", 0.6919, 0.9172, 0.976], ["H", "1a", 0.7258, 0.832, 0.3248], ["H", "1a", 0.7724, 0.131, 1.0022], ["H", "1a", 0.8382, 0.4284, 0.0927], ["H", "1a", 0.8305, 0.3774, 0.9159], ["H", "1a", 0.8765, 0.324, 0.3468], ["H", "1a", 0.924, 0.7497, 0.9592], ["H", "1a", 0.9411, 0.6443, 0.3084], ["P", "1a", 0.5249, 0.51, 0.2786], ["P", "1a", 0.6738, 0.529, 0.7408], ["O", "1a", 0.0151, 0.0305, 0.6713], ["O", "1a", 0.1899, 0.0091, 0.3459], ["O", "1a", 0.3937, 0.9176, 0.996], ["O", "1a", 0.3993, 0.4041, 0.3794], ["O", "1a", 0.485, 0.5389, 0.6486], ["O", "1a", 0.497, 0.688, 0.3129], ["O", "1a", 0.6906, 0.638, 0.8949], ["O", "1a", 0.7109, 0.3524, 0.7336], ["O", "1a", 0.7377, 0.4726, 0.2682], ["O", "1a", 0.915, 0.3854, 0.0067], ["N", "1a", 0.0467, 0.8447, 0.9859], ["N", "1a", 0.0622, 0.7371, 0.3206], ["N", "1a", 0.1413, 0.1321, 0.0222], ["N", "1a", 0.1474, 0.302, 0.7], ["N", "1a", 0.255, 0.6468, 0.9649], ["N", "1a", 0.2738, 0.818, 0.6489], ["N", "1a", 0.3612, 0.107, 0.6819], ["N", "1a", 0.6056, 0.9382, 0.6563], ["N", "1a", 0.5952, 0.0899, 0.3413], ["N", "1a", 0.8061, 0.0154, 0.9943], ["N", "1a", 0.8447, 0.9285, 0.3324], ["N", "1a", 0.9264, 0.2173, 0.3576], ["F", "1a", 0.4151, 0.4232, 0.1223], ["F", "1a", 0.8555, 0.6092, 0.653]], "relaxed_in": "r²SCAN+rVV10", "before_relaxation": {"source": "a measured one from the Crystallography Open Database", "space_group": "P1", "cell": {"a": 6.752, "b": 8.293, "c": 9.73, "alpha": 100.63, "beta": 90.88, "gamma": 99.17}, "sites": [["C", "1a", 0, 0, 0], ["C", "1a", 0.0534, 0.9099, 0.34], ["C", "1a", 0.1572, 0.1409, 0.6854], ["C", "1a", 0.245, 0.8123, 0.9845], ["C", "1a", 0.4086, 0.9575, 0.6684], ["C", "1a", 0.8001, 0.0907, 0.3473], ["H", "1a", 0.0172, 0.3119, 0.6889], ["H", "1a", 0.0574, 0.2249, 0.3659], ["H", "1a", 0.1062, 0.2314, 0.0299], ["H", "1a", 0.1511, 0.8269, 0.6519], ["H", "1a", 0.1522, 0.5829, 0.9819], ["H", "1a", 0.1946, 0.7349, 0.3199], ["H", "1a", 0.2412, 0.3739, 0.6919], ["H", "1a", 0.259, 0.1169, 0.0339], ["H", "1a", 0.3172, 0.728, 0.6529], ["H", "1a", 0.3725, 0.6209, 0.9649], ["H", "1a", 0.4432, 0.4669, 0.4799], ["H", "1a", 0.4538, 0.1987, 0.6924], ["H", "1a", 0.5212, 0.0052, 0.3379], ["H", "1a", 0.5622, 0.188, 0.3569], ["H", "1a", 0.6362, 0.8545, 0.6569], ["H", "1a", 0.6932, 0.0387, 0.6779], ["H", "1a", 0.7212, 0.9213, 0.9809], ["H", "1a", 0.7592, 0.8511, 0.33], ["H", "1a", 0.7672, 0.1053, 0.9989], ["H", "1a", 0.8192, 0.4069, 0.0889], ["H", "1a", 0.8212, 0.3929, 0.951], ["H", "1a", 0.8842, 0.3148, 0.3469], ["H", "1a", 0.9489, 0.7595, 0.9726], ["H", "1a", 0.9662, 0.6769, 0.3109], ["P", "1a", 0.5281, 0.5239, 0.299], ["P", "1a", 0.6792, 0.5251, 0.7356], ["O", "1a", 0.0144, 0.0274, 0.676], ["O", "1a", 0.1959, 0.0227, 0.3515], ["O", "1a", 0.3912, 0.9231, 0.9964], ["O", "1a", 0.416, 0.4213, 0.4002], ["O", "1a", 0.4938, 0.5444, 0.6551], ["O", "1a", 0.5079, 0.7014, 0.3285], ["O", "1a", 0.7029, 0.6265, 0.8805], ["O", "1a", 0.7063, 0.35, 0.7264], ["O", "1a", 0.7339, 0.485, 0.2774], ["O", "1a", 0.8864, 0.3852, 0.0205], ["N", "1a", 0.0488, 0.8456, 0.9841], ["N", "1a", 0.0722, 0.7508, 0.3277], ["N", "1a", 0.1376, 0.1338, 0.0238], ["N", "1a", 0.14, 0.2999, 0.7004], ["N", "1a", 0.2561, 0.6505, 0.9665], ["N", "1a", 0.2772, 0.822, 0.6563], ["N", "1a", 0.3559, 0.1113, 0.6833], ["N", "1a", 0.6022, 0.9514, 0.6667], ["N", "1a", 0.6071, 0.0951, 0.3448], ["N", "1a", 0.8081, 0.0114, 0.9936], ["N", "1a", 0.8564, 0.939, 0.338], ["N", "1a", 0.9309, 0.2267, 0.3571], ["F", "1a", 0.4025, 0.4387, 0.1615], ["F", "1a", 0.8589, 0.6053, 0.6561]]}}, "notes_on_the_results": {"notes": ["DFT reaches this structure both by itself and after a learned potential has taken the relaxation's first steps. No distortion of lower symmetry was looked for, except any that an order of spins or orbitals brings, so the crystal may be unstable against one.", "Its volume ends 7% smaller and its cell's c ends 6% shorter than in the measured structure from which it began. The calculation leaves out thermal and zero-point expansion.", "Through their 3 N, C1, C5 and C6 each share a corner with 1 C (C–N–C 124 to 125°). Through their 1 O and 2 N, C2 to C4 each share a corner with 1 C (C–N–C 124 to 125°). Through its 3 O and 1 F, each P shares no corner.", "The strongest bonds, judged by their lengths, form separate C₂H₇ON₄, HPO₃F, PO₃F and H₂O groups, and the shortest contact between those is H–O at 1.47 Å. Between atoms other than H it is O–O at 2.50 Å.", "The NH₄F in the mixture lies 11 meV per atom below a measured form, which is in space group P6_3mc (COD 2107259).", "The relaxed crystal is itself among the listed phases, and the Materials Project or the COD lists a sample in its space group.", "No moments survive from a start with parallel spins.", "The band gap is indirect, from Γ to the zone-boundary point k = (0.5, 0, −0.5). The least direct gap lies at a point near k = (0.42, 0.22, −0.35). Here k is in the reciprocal axes of the conventional cell."]}, "run_times": {"relaxation_and_ground_state": ["The learned potential PET-MAD, first guess at the structure, which DFT may not use (56 atoms): 56 s on 4 vCPUs (AMD EPYC).", "r²SCAN+rVV10 single point, 2 runs (56 atoms, spin-polarised): 21 s (18 k-points) and 23 s (24 k-points) on 16 vCPUs (AMD EPYC).", "r²SCAN+rVV10 relaxation, 5 runs (56 atoms): from 10 s (12 k-points, 2 steps) to 42 s (24 k-points, 12 steps) on 16 vCPUs, summing to 2.1 min.", "r²SCAN+rVV10 single point with band energies, 3 runs (56 atoms, 24 k-points): from 18 s (bands at 15 k-points) to 43 s (bands at 107 k-points) on 16 vCPUs, summing to 96 s.", "Together these used 75 vCPU-minutes."]}}